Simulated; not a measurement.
{"formula": "Sm2MgIrO6", "space_group": "P2_1/c", "property": "lattice thermal conductivity", "of": {"temperature_K": 600}, "method": {"name": "the phonons' Boltzmann equation with three-phonon, four-phonon and isotope scattering but none by spins, and wave-like tunnelling between branches, on forces from r²SCAN", "program": "Our DFT code, phono3py 4.13 and FourPhonon 1.3, with our own scripts for the force constants", "known_error": "Our test against measurement left out runs that failed such a check."}, "notes": ["The crystal is taken as perfectly ordered, and any mixing of its elements on one kind of site, as in a solid solution, would usually lower the conductivity, and greatly if their masses differ widely.", "The forces are those of the antiferromagnetic state that was calculated, at 0 K. Heat that the spins carry is left out, and so is their scattering of phonons. That scattering would lower the lattice's part, above all where the spins are disordered. In our test at 300 K, MnF₂, MnO and MnTe, and NiO and Fe₂O₃ with a U, came out at 0.7 to 1.4 times their measured conductivities, but Cr₂O₃ at 3.4 times.", "Wavevectors q are in the reciprocal axes of the conventional cell.", "Our tests of these vibrations against measurement had no crystal with a partly filled 4f shell in the core.", "The values leave out spin–orbit coupling.", "The remaining notes are on the crystal's structure and ground state.", "Sm is calculated as trivalent, with its 4f electrons held in the core, so their moment and levels are left out. Its PAW file is pslibrary's, regenerated with an added f projector that was set by agreement with VASP.", "Sm's empty 4f level may really lie below the conduction band, and narrow the gap.", "The ground state's values with spin–orbit coupling are our DFT code's without it, plus the changes that VASP finds in r²SCAN, since our DFT code can't add it with our PAW files that hold 4f electrons in the core.", "The magnetic orders were compared without spin–orbit coupling, which is strong on Ir, and can change which is lowest.", "r²SCAN can choose the wrong magnetic order, or give one to a crystal that really has none."], "caution": "Some of these results are doubtful; see the notes after them.", "values": {"conductivity_W_per_m_K": null}, "structure": {"cell": {"a": 5.386, "b": 5.723, "c": 9.399, "beta": 125.06}, "sites": [["Sm", "4e", 0.27, 0.0689, 0.748], ["Mg", "2a", 0, 0, 0], ["Ir", "2d", 0.5, 0, 0.5], ["O", "4e", 0.1487, 0.0311, 0.2528], ["O", "4e", 0.2473, 0.7011, 0.0547], ["O", "4e", 0.3659, 0.2044, 0.053]], "relaxed_in": "r²SCAN", "starting_structure": "a calculated one from the Materials Project"}, "ground_state": {"method": "r²SCAN", "program": "our DFT code", "energy_above_hull_meV_per_atom": 0, "magnetic_order_without_4f_moments": "antiferromagnetic"}, "notes_on_the_results": {"notes": ["The conductivity isn't settled, since the fitted force constants miss the harmonic forces by 5.7%, where the limit is 5%. That is a failure of the fit, which in a magnet or a metal can come of the electrons changing their state as the atoms move.", "The fitted force constants miss the cubic forces by 34.1%, where the limit is 25%. That is a failure of the fit, which in a magnet or a metal can come of the electrons changing their state as the atoms move. The solution itself came to 3.01 W/(m K), as a mean over directions. That and the figures below may be far off, and count as no values. The force constants were fitted to the forces in 34 randomly displaced supercells, without the long-range forces of Born charges, for which the crystal's gap in r²SCAN is too narrow.", "By direction, the solution came to 2.83 W/(m K) along a, 3.06 along b and 3.12 along c.", "The heat capacity is 3.27 MJ/(m³ K). In displacements as large as classical thermal motion's, the cubic forces are 24% of the harmonic ones. The strongest bonds set that figure, which says little of a loosely held atom. Over all the modes, most of which carry little heat, the phonons' widths are on average 4.0% of their frequencies. Four-phonon collisions make 7% of the scattering of those that carry the heat.", "Half of the heat is carried by phonons below 53 cm⁻¹, and nine tenths below 128, in a spectrum that reaches 686. Half is carried by free paths of over 27 nm, in modes that hold 0.44% of the heat capacity. Half is carried by phonons that are faster than 2.8 km/s, and half by those that live longer than 7.7 ps. These medians follow whichever modes still carry the heat, so more scattering can raise them.", "By frequency, in steps of 50 cm⁻¹ from zero, the shares of the heat are 48, 38, 6, 2, 1 and 1%, with 4% above 300. By branch, counted from the lowest at each wavevector, the first 6 carry 25, 24, 29, 6, 2 and 1%, and the other 54 together 13%.", "These are the 8 modes with the largest shares of the heat on this mesh of 315 wavevectors, each with its number of equivalent wavevectors, its frequency, speed and lifetime, and their joint share: branch 3 at q = (1/9, 0, −1/45), ×2, 41 cm⁻¹, 5.1 km/s, 24 ps, 4.5%; branch 3 at q = (0, 1/7, 0), ×2, 45 cm⁻¹, 5.1 km/s, 21 ps, 4.5%; branch 3 at q = (1/9, 0, −2/9), ×2, 44 cm⁻¹, 5.1 km/s, 22 ps, 4.4%; branch 3 at q = (0, 0, 1/5), ×2, 49 cm⁻¹, 5.3 km/s, 14 ps, 3.1%; branch 3 at q = (0, 1/7, 1/5), ×4, 67 cm⁻¹, 4.8 km/s, 8.8 ps, 2.7%; branch 3 at q = (1/9, 1/7, −1/45), ×4, 63 cm⁻¹, 4.9 km/s, 7.7 ps, 2.5%; branch 3 at q = (1/9, 1/7, −2/9), ×4, 66 cm⁻¹, 4.9 km/s, 7.7 ps, 2.5%; branch 2 at q = (0, 1/7, 0), ×2, 28 cm⁻¹, 3.3 km/s, 26 ps, 2.5%. The modes nearest Γ also stand for the longer waves that the mesh misses, so their shares, and those of the lowest frequencies, depend on the mesh.", "It would be 7% higher without four-phonon scattering, 1% higher with one isotope of each element, and the same by relaxation times, which treat every collision as resisting the flow. Tunnelling between modes gives 14% of it, or 0.42 W/(m K), which is left out of the shares of the heat above. Our own correction for the longest sound waves, which phono3py's mesh samples poorly, gives 16% of the conductivity. In grains of 100 nm, whose walls scatter every phonon, it is 2.29 W/(m K), or 76% as much. That includes 0.42 W/(m K) of tunnelling, which was calculated again with the walls' scattering added to the modes' widths. Of the heat in those grains, tunnelling aside, half is carried below 63 cm⁻¹ and nine tenths below 158, and the lowest three branches carry 71%. With tunnelling, the conductivity within such a grain is 2.15 W/(m K) along a, 2.35 along b and 2.36 along c. Tunnelling isn't calculated again for the mean values without four-phonon scattering and with one isotope of each element, but is held at 0.42 W/(m K).", "By the fitted force constants, the lowest optical mode at Γ is 80 cm⁻¹, with 70% of its kinetic energy on Sm, 19% on Ir and 10% on O; and the lowest mode of the waves that double the cell, at q = (0, 0, 1/2), is 55 cm⁻¹, moving the atoms mostly along a, with 55% of its kinetic energy on Sm, 28% on Ir and 15% on O. A mode can be low because its atoms are heavy, so these shares needn't show which atom is held most loosely.", "At 600 K its phonons are strongly damped. Heat then also shifts their frequencies, which is left out, and can change the value by a third or more. The 4f levels of Sm, which scatter phonons and hold heat in a real crystal, are left out.", "A separate calculation of its harmonic spectrum, by frozen waves, found no imaginary mode at its own wavevectors.", "The remaining notes are on the crystal's structure and ground state.", "The ground state's band edges weren't searched for again with spin–orbit coupling, so its gap with that may be too wide.", "Without a U, the gap in r²SCAN of a compound with moments on an open d shell can be several times too narrow.", "Spin–orbit coupling takes the ground state's largest spin moment from 0.45 to 0.28 μB, as VASP has it in r²SCAN."]}, "run_times": {"this_property": ["Drawing of randomly displaced supercells: 3 s on 4 vCPUs (AMD EPYC).", "Our DFT code, r²SCAN single point, 38 runs (spin-polarised): from 3.2 min (120 atoms, 18 k-points) to 15 min (200 atoms, 12 k-points) on 16 vCPUs (AMD EPYC), summing to 5.5 h.", "Our DFT code, r²SCAN single point, 2 runs (200 atoms, 32 k-points, spin-polarised): 21 to 28 min each on 32 vCPUs (Intel Xeon).", "phono3py and FourPhonon, phonon Boltzmann transport with three-phonon scattering and randomly sampled four-phonon processes, after a fit of force constants to given forces (20 atoms, 315 three-phonon q-points): 6.6 min on 16 vCPUs (Intel Xeon).", "Together these used 115 vCPU-hours."]}}